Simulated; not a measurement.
{"property": "adsorption energy", "adsorbate": "ZrCl4", "adsorbate_name": "zirconium tetrachloride", "adsorbate_formula": "Cl4Zr", "surface": "bare W(110)", "series": ["Adsorption of compounds of Zr on bare W(110), changing the ligands", "Adsorption of the compounds MCl4 on bare W(110), changing the central atom M", "Adsorption of ZrCl4 on the close-packed faces of bare metals, changing the metal", "Adsorption of ZrCl4 on the metals, nitrides and oxides that meet in selective deposition, changing the surface"], "definition": "The energy of the slab with one adsorbate, less those of the relaxed clean slab and the free adsorbate, so that a negative one means binding. It has no zero-point, thermal or spin–orbit term.", "method": "Plane-wave PAW DFT, with a dipole correction and Gaussian smearing of 0.2 eV, extrapolated to none. r²SCAN+rVV10 relaxed the slabs at a cutoff of 570 eV with a Γ-centred 3×3 mesh. rev-vdW-DF2 and vdW-DF2 each relaxed the lowest structure and its references again, with no search of its own (so a looser form may be lower in it) and with the slab scaled to its own lattice, at 510 eV (570 for vdW-DF2). The free adsorbate is in a box, at Γ with 0.01 eV of smearing. The DFT code's cutoffs are the middle of a smooth edge, and its single points have its search for lower electronic states. The slab's runs have no spin.", "slab": "The slab was cut from the bulk crystal, with 4 atomic layers. The lowest 2 are held at the bulk's places. Its cell has 64 W, and one adsorbate on one side, which is 0.88 per nm².", "search": "The learned potential PET-MAD with D3 and another learned potential proposed poses from 208 starts and 48 further moves. DFT took a few steps in 10 trials, and went on to relax 5. The search was for the whole molecule, and didn't look for its reactions, whose products may lie much lower. Starts were put in contact, so a barrier may lie between the gas and a structure here.", "known_errors": "Against 16 measured energies of NH₃ and small organic molecules on Cu, Ag, Au and Pt, r²SCAN+rVV10 failed our check. It missed them by 0.22 eV on average (31% of their mean), always binding too strongly, and changes between like cases by 0.22 eV (42%). The other methods' errors in the energies were 11% in rev-vdW-DF2, 34% in vdW-DF2 and 55% in RPBE (4 cases). None of those adsorbates had Cl or Zr. Against the RPA on its own structures, on Cu, Ru, Mo and TiN, r²SCAN+rVV10 bound molecules more strongly by 0.42 eV on average (44%, in 38 cases), and atoms and radicals by 0.45 eV (12%, in 17). rev-vdW-DF2 did so by 21% and 13%. In 70 random cases, two searches that were at least as thorough as this one differed by over 0.05 eV in five (by up to 1.2 eV, or about 50%), and in a sixth only one of them found a minimum with the molecule whole. So a lower structure is missed in a few per cent or more. In 25 cases, 1.3 to 2 times the area moved the energy by 0.02 eV on average (1%), and 0.19 at most. On ten metallic faces two more held layers moved CO's and O's energies by 0.06 eV on average (2%), and by 0.13 at most.", "doubts": ["Some of these results are doubtful; see the notes after them."], "adsorption_energy_eV": {"r²SCAN+rVV10": -3.44, "rev-vdW-DF2": -3.08, "vdW-DF2": -1.68}, "agreement": "The 3 functionals agree on the sign. They span 1.76 eV, or 51% of r²SCAN+rVV10's value.", "in_r²SCAN+rVV10": {"geometry": {"about": "A bond here is a distance within 0.4 Å of the sum of two covalent radii, or 0.3 Å with H.", "binding": "Its Zr is bonded to 4 W of the surface; 3 of its Cl are each bonded to 1 W of the surface; 1 of its Cl is bonded to 3 W of the surface.", "bonds_to_the_surface": {"adsorbate Zr (which had bonds to 4 Cl) to surface W": {"ang": [2.74, 2.87, 3.11, 3.12], "bond_index_ICOBI": [0.68, 0.57, 0.34, 0.32]}, "adsorbate Cl (which had bonds to 1 Zr) to surface W": {"ang": [2.55, 2.56, 2.57, 2.57, 2.61, 2.76], "bond_index_ICOBI": [0.33, 0.34, 0.29, 0.34, 0.24, 0.18]}}, "height_of_its_lowest_Cl_over_the_outermost_W_ang": 2.03, "its_most_changed_bonds_free_and_adsorbed_ang": {"Zr–Cl": [[2.323, 2.936], [2.323, 2.515], [2.323, 2.512], [2.324, 2.498]]}, "largest_move_in_the_slab_but_for_H_ang": {"W": 0.14}, "shortest_distance_to_its_periodic_images_ang": 6.77}, "parts_of_the_energy_eV": {"straining_the_slab": 0.33, "straining_the_adsorbate": 3.84, "joining_the_two_in_those_shapes": -7.61}, "rVV10's_term_within_the_whole_eV": -0.86, "bader_charges_e": {"net_on_the_adsorbate's_atoms": -1.02, "at_its_closest_bonds_before_and_after": {"adsorbate Zr (which had bonds to 4 Cl)": [2.35, 1.66], "adsorbate Cl (which had bonds to 1 Zr)": [-0.59, -0.65], "surface W": [-0.06, -0.06]}}, "dipole_of_the_free_adsorbate_debye": 0.01, "work_function_clean_and_covered_eV": [4.99, 4.36], "d_band_centre_of_the_clean_site_from_the_fermi_level_eV": {"W": 0.0}, "vibrations": {"about": "Harmonic and unscaled. The slab is fixed but for atoms bonded to the adsorbate (unless 6.5 or more times as heavy as their partner), so some modes are partly the slab's. The zero-point change is with all of it fixed. The adsorbed list has only modes with over 12% of their kinetic energy on the adsorbate. Modes against the surface are rough, and those under 100 cm⁻¹ aren't listed.", "free_per_cm": [425, 423, 422, 373, 105, 104, 104], "adsorbed_per_cm": [299, 284, 269, 229, 224, 189, 180, 169, 167, 153, 149, 141, 136, 133, 131, 129, 125, 120, 118, 112, 108, 105], "change_of_zero_point_energy_on_adsorption_eV": 0.02}, "other_relaxed_structures": [{"binding": "Its Zr is bonded to 4 W of the surface; 2 of its Cl are each bonded to 1 W of the surface; 2 of its Cl are each bonded to 2 W of the surface.", "closest_bonds": ["adsorbate Zr (which had bonds to 4 Cl) to surface W, 2.80 Å", "adsorbate Zr (which had bonds to 4 Cl) to surface W, 2.80 Å"], "energy_from_the_same_zero_eV": -3.41}, {"binding": "Its Zr is bonded to 1 W of the surface; 2 of its Cl are each bonded to 1 W of the surface; 2 of its Cl are each bonded to 2 W of the surface.", "closest_bonds": ["adsorbate Zr (which had bonds to 4 Cl) to surface W, 2.51 Å", "adsorbate Cl (which had bonds to 1 Zr) to surface W, 2.57 Å"], "energy_from_the_same_zero_eV": -3.39}, {"binding": "Its Zr is bonded to 1 W of the surface; 4 of its Cl are each bonded to 1 W of the surface.", "closest_bonds": ["adsorbate Zr (which had bonds to 4 Cl) to surface W, 2.54 Å", "adsorbate Cl (which had bonds to 1 Zr) to surface W, 2.56 Å"], "energy_from_the_same_zero_eV": -3.38}, {"binding": "It is split into Cl3Zr (bonded to the surface's W) and Cl (bonded to the surface's W). Within the adsorbate 1 Zr–Cl bond opened.", "energy_from_the_same_zero_eV": -3.22}], "structure": {"about": "In Å, from the slab's nearest atom, with z along the outward normal.", "cell_ang": [[10.951, 0.0, 0.0], [-3.65, 10.325, 0.0], [0.0, 0.0, 28.0]], "adsorbate": ["Zr -1.03 -1.50 2.22", "Cl -3.06 -0.08 2.61", "Cl 1.03 -2.91 2.55", "Cl -2.10 -4.22 1.97", "Cl 0.39 0.54 2.46"], "nearest_atoms_of_the_slab": ["W 0.00 0.00 0.00", "W 0.88 -2.60 0.02", "W -0.90 -5.24 -0.05", "W -2.75 -0.08 0.06", "W -1.90 -2.65 -0.11", "W -3.70 -5.19 -0.07", "W 2.75 -0.03 -0.09", "W -0.95 2.58 -0.08", "W 1.81 -5.20 -0.08", "W 1.82 2.57 -0.12", "W -5.50 -0.03 -0.08", "W -4.65 -2.59 -0.10", "W 3.62 -2.62 -0.08", "W -3.68 2.54 -0.08"]}}, "as_the_other_functionals_relaxed_it": {"rev-vdW-DF2": {"lattice_longer_by_percent": 0.3, "bond_from_its_Zr_to_W_ang": 2.75}, "vdW-DF2": {"lattice_longer_by_percent": 2.7, "binding": "Its Zr is bonded to 4 W of the surface; 4 of its Cl are each bonded to 1 W of the surface.", "bond_from_its_Zr_to_W_ang": 2.92}}, "orbital_levels_from_the_vacuum_eV": {"about": "An empty level within 1.2 eV of the vacuum is left out.", "r²SCAN+rVV10": {"free_adsorbate": {"highest_filled": -8.67, "lowest_empty": -3.37}}}, "notes_on_the_results": {"doubts": ["It counts as whole, but has 1 Zr–Cl bond stretched by over 18%, and so has gone part of the way to a reaction."]}, "runs_below": "They are those on the slab with its adsorbate, and any that ran out of memory. The references' had like inputs, and are left out with their warnings. The first steps were stopped after six on purpose, which the DFT code can call a failure.", "run_times": ["relaxations with a learned potential, and not DFT (69 atoms): 16 s on one shared H100.", "search for poses with the learned potential PET-MAD-S 1.6.0 and D3 (69 atoms): 974 s on 16 vCPUs (AMD EPYC).", "r²SCAN+rVV10 first steps from several poses in the DFT code, 3 runs (69 atoms): 877 to 1,635 s each on 8 vCPUs (AMD EPYC).", "r²SCAN+rVV10 relaxation (69 atoms): 631 s on 8 vCPUs (AMD EPYC).", "r²SCAN+rVV10 forces at displaced structures, for vibrations, in the DFT code (69 atoms): 11,001 s on 8 vCPUs (AMD EPYC).", "run in the DFT code that needed more memory, 2 runs: 329 to 729 s each on 8 vCPUs (AMD EPYC, Intel Xeon).", "r²SCAN+rVV10 single point (69 atoms): 516 s on 16 vCPUs (AMD EPYC).", "r²SCAN+rVV10 single point, 4 runs (69 atoms): 474 to 572 s each on 8 vCPUs (AMD EPYC).", "rev-vdW-DF2 relaxation (69 atoms): 385 s on 8 vCPUs (AMD EPYC).", "rev-vdW-DF2 single point (69 atoms): 176 s on 8 vCPUs (Intel Xeon).", "vdW-DF2 relaxation (69 atoms): 827 s on 8 vCPUs (AMD EPYC).", "vdW-DF2 single point (69 atoms): 63 s on 16 vCPUs (AMD EPYC)."]}